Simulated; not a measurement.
{"formula": "Ag2GeTeS2", "space_group": "Imm2", "property": "point defect", "of": {"defect": "S on Te's site"}, "method": {"name": "HSE06 supercell at one k-point, with the atoms held where r²SCAN+rVV10 left them after a search in PBEsol, and corrected for its size", "program": "VASP 6.6.1, with our DFT code for the band gap and the permittivities, and pydefect 0.10.1 for the correction"}, "notes": ["An electron that might trap itself beside it wasn't sought. Only the nearest neighbours are listed, so longer bonds may be left out.", "The remaining notes are on the crystal's structure and ground state.", "r²SCAN+rVV10 puts Cu's and Ag's filled d levels too high, so such a compound's gap is typically 0.6 to 1.1 eV too narrow, and can close."], "caution": "Some of these results are doubtful; see the notes after them.", "values": {"host_band_gap_eV": 0.98, "stable_charges": [0], "transition_levels": []}, "structure": {"cell": {"a": 4.113, "b": 11.938, "c": 6.065}, "sites": [["Ag", "4d", 0, 0.3204, 0], ["Ge", "2a", 0, 0, 0.0779], ["Te", "2b", 0, 0.5, 0.3006], ["S", "4d", 0, 0.1577, 0.2643]], "relaxed_in": "r²SCAN+rVV10", "starting_structure": "a calculated one, made by putting other elements into a structure from the Materials Project or the Crystallography Open Database and relaxing it with the learned potential PET-OMat"}, "ground_state": {"method": "r²SCAN+rVV10", "program": "our DFT code", "energy_above_hull_meV_per_atom": 37, "magnetic_order": "none"}, "notes_on_the_results": {"notes": ["Charges from +2 to −2 were calculated, in a supercell of 48 atoms whose images lie 10.2 Å apart. There, at one mean-value k-point, away from Γ, VASP relaxed 18 defect structures with PBEsol, and then, with r²SCAN+rVV10, the best at each charge that the defect held. A relaxation stops, often at its first step in the second functional, once it is predicted to gain under 4 meV more in the first or 8 meV in the second, and that gain is counted. One that runs out of steps may have up to 50 meV left. The size correction (after Kumagai and Oba) uses a static permittivity of 9.9 to 12.3 by axis, from our DFT code's perturbation theory with r²SCAN. That functional gives this crystal a direct gap of only 0.42 eV, so the permittivity is a rough one, from a coarse k-mesh that avoids the points of high symmetry.", "VASP then ran HSE06 on two of the defect's structures and on the perfect cell, with the atoms held. Those are the states that were stable in r²SCAN or might become so, and the hybrid hasn't tested any other charge. The valence-band top is the perfect cell's highest level, moved by r²SCAN's step from its k-point to the true top, and the gap of 1.0 eV is HSE06's by our DFT code. These values leave out spin–orbit coupling, which hardly changes the ground state's gap.", "The defect is neutral at every Fermi level, with no level found in the gap. No positive state was found to be stable in the gap. No negative state was found to be stable in the gap.", "Counting from the valence-band top, the study from r²SCAN+rVV10's energies, in the same gap, has no level in the gap.", "At a charge of 0, it has 2 Ge at 2.39 Å and 2 Ag at 2.65 Å, where Te had 2 Ge at 2.66 Å and 2 Ag at 2.81 Å."], "on_the_method": {"known_error": "This sort of defect wasn't checked systematically, but donors' levels deeper than 0.1 eV were 0.3 eV from measured ones on average, and anion vacancies' 0.5 eV."}}, "run_times": {"this_property": ["Our DFT code, r²SCAN single point, 2 runs (6 atoms): 9 s (64 k-points) and 15 s (240 k-points) on 4 vCPUs (AMD EPYC).", "Our DFT code, r²SCAN single point with band energies, 2 runs (6 atoms, 144 k-points): 9 s (bands at 4 k-points) and 29 s (bands at 162 k-points) on 4 vCPUs (AMD EPYC).", "Our DFT code, HSE06 single point with band energies (6 atoms, 135 k-points, bands at 1 k-point): 70 s on 16 vCPUs (AMD EPYC).", "Our DFT code, HSE06 single point (6 atoms, 135 k-points): 60 s on 16 vCPUs (AMD EPYC).", "Our DFT code, r²SCAN single point with band energies (6 atoms, 135 k-points, bands at 4 k-points): 11 s on 4 vCPUs (Intel Xeon 6975P-C).", "Our DFT code, r²SCAN DFPT permittivity and Born charges with their ground state (6 atoms, 48 k-points): 1.7 min on 4 vCPUs (AMD EPYC).", "Our DFT code, r²SCAN DFPT Γ-point phonons with their ground state (6 atoms, 48 k-points): 5.9 min on 4 vCPUs (AMD EPYC 9R45).", "pydefect, finite-size charge corrections, 19 runs: 2 to 3 s each on 4 vCPUs, summing to 45 s.", "Its runs, timed or not, include those on the perfect crystal, and the semilocal search for the defect's structures."]}}